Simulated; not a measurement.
{"formula": "W3Pt11", "space_group": "Amm2", "property": "optical response and colour of a metal", "method": {"name": "r²SCAN", "program": "dft", "known_error": "In our tests on 21 metals, its reflectance near 633 nm missed the measured one by 4 percentage points in the median, but by 19 to 28 in copper, TiN and AuAl₂, and in an earlier test by 38 in VN."}, "notes": ["The spectrum is that of independent particles, without local fields or spin–orbit coupling. The free electrons' damping isn't calculated, but taken as 0.1 eV. The transitions between bands are smeared by 0.1 eV, and their lifetimes, which would smooth peaks and dips, are left out.", "A reflectance is a flat surface's at normal incidence, and the colour is that of its mirror reflection in daylight. They and ε are means over polarisations. The film is free-standing and has that mean ε, and the sunlight is AM1.5G. The sphere is far smaller than the wavelength, and a value for a range is a mean over photon energy.", "The lowest plasmon is taken as the first energy at which ε₁ rises through zero with an ε₂ under 2, or under 5 if that zero is sharp."], "structure": {"cell": {"a": 4.57, "b": 19.346, "c": 4.826}, "sites": [["W", "2a", 0, 0, 0], ["W", "4e", 0.5, 0.1445, 0.3309], ["Pt", "2b", 0.5, 0, 0.3121], ["Pt", "4d", 0, 0.0705, 0.4996], ["Pt", "4d", 0, 0.141, 0.0122], ["Pt", "4d", 0, 0.2119, 0.4995], ["Pt", "4e", 0.5, 0.071, 0.8288], ["Pt", "4e", 0.5, 0.2148, 0.8289]], "relaxed_in": "r²SCAN", "starting_structure": "a calculated one from the Open Quantum Materials Database"}, "values": {"unscreened_plasma_energy_of_free_electrons_eV": 2.81, "least_unscreened_plasma_energy_over_polarisations_eV": 2.29, "polarisation_of_plasmon_and_onset": "along a", "lowest_plasmon_eV": null, "interband_onset_eV": null, "reflectance_percent": {"450 nm": 61, "550 nm": 62, "633 nm": 61, "650 nm": 61}, "permittivity_at_633_nm": {"ε1": 7.9, "ε2": 38}, "interband_ε2": {"0.5 eV": 94, "0.75 eV": 58, "1 eV": 48, "1.25 eV": 42, "1.5 eV": 41, "2 eV": 38, "3 eV": 27, "5 eV": 8.8}, "colour_CIELAB": {"L*": 83, "a*": -1, "b*": 1, "C*": 1}, "sunlight_absorbed_by_an_opaque_piece_percent": 37, "daylight_through_a_10_nm_film_percent": 11, "width_of_hyperbolic_range_eV": 0.0, "absorption_of_a_small_sphere_in_water_um2_per_um3": {"400 to 700 nm": 8.1, "700 to 1350 nm": 3.1}, "mean_interband_ε2_from_800_to_2500_nm": 52}, "ground_state": {"method": "r²SCAN", "program": "dft", "energy_above_hull_meV_per_atom": 27, "magnetic_order": "none"}, "notes_on_the_results": {"notes": ["The free electrons' plasma energy is 2.81 eV (3.3 along a, 2.7 along b and 2.3 along c). The plasmon is given for light polarised along a, where the crystal conducts best. That polarisation's ε₁ first rises through zero at 0.96 eV, but with an ε₂ of 45 that is too damped to count as a plasmon. That polarisation has no plasmon up to 24 eV.", "For light polarised along a, the ε₂ of the transitions between bands is already over 1 at 0.3 eV, the lowest energy that is looked at, so no onset is given.", "The absorption of a small sphere of it in water has no strong, clear peak between 0.5 and 5 eV, but rises to 56 μm² per μm³ by 5 eV. The sphere's plasmon needs ε₁ near −3.5 and a small ε₂.", "From 2.18 eV to 2.51 eV, ε₁ is negative for one polarisation and positive for another, and that is the widest of several such stretches. But to count as hyperbolic it has to be larger in size than ε₂ in both, and no such range is 0.05 eV wide. Within that stretch it comes nearest at 2.36 eV, where ε is −2.6 + 35i along a, −0.30 + 33i along b and 2.9 + 38i along c."]}, "run_times": {"this_property": ["r²SCAN single point with independent-particle optics (14 atoms, 270 k-points, 135-point k-mesh for the optics, 257 bands, k·p interpolation between the k-points): 6.4 min on 4 vCPUs (Intel Xeon)."]}}